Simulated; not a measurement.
{"formula": "PuCoSb", "space_group": "F-43m", "property": "magnetic ground state among collinear orders", "method": {"name": "r²SCAN", "program": "dft", "known_error": "On compounds of Ce, Yb and the actinides in our tests, it told rightly whether a magnet has a net moment or is an antiferromagnet in 29 of 41, and gave moments to 30 of 43 that have no magnetic order."}, "notes": ["The moments are spins alone, and a site's is that within a sphere whose radius is about 0.4 of its atom's shortest bond.", "The values with spin–orbit coupling rest on a further run, with no atom moved and the spins started along c. All the others leave it out. A small change in an actinide's spin doesn't show that the coupling matters little.", "r²SCAN puts the magnetic metals Cr, Fe and Co too low in energy beside many of their compounds, so one that has been made can seem unstable, most of all where that element is among its competing phases.", "A partly filled 5f shell has several states in r²SCAN, and a calculation can end in one that is up to 0.1 eV per atom above the lowest, with another gap and another ranking of the magnetic orders.", "The moments on plutonium are the spins alone, without the orbital moment, which opposes the spin and is usually as large or larger. The real moments on plutonium, and their order, may be quite different, or they may vanish. With five 5f electrons plutonium's real moment is about 1 μB at most, and with six it is zero, so a larger spin here doesn't mean a larger real moment.", "The fillings of the 5f orbitals in these states weren't compared, so some of the difference between them may not be a coupling of the spins.", "The ground state's two gaps alone don't show whether spin–orbit coupling has inverted the bands.", "r²SCAN's large moments can open a gap in a chalcogenide or pnictide of Fe, Co or Ni that is really a metal, as FeSe is, though a real gap may also be over twice as wide."], "caution": "Some of these results are doubtful; see the notes after them.", "structure": {"cell": {"a": 6.392}, "sites": [["Pu", "4a", 0, 0, 0], ["Co", "4c", 0.25, 0.25, 0.25], ["Sb", "4b", 0.5, 0.5, 0.5]], "relaxed_in": "r²SCAN", "starting_structure": "a calculated one from the Alexandria database"}, "values": {"magnetic_order": "ferrimagnetic", "kind_of_order_is_decided_in_this_method": true, "net_moment_μB_per_formula_unit": 4.0, "magnetisation_T": 0.71, "site_moments_μB": {"Pu": 4.67, "Co": -1.3, "Sb": -0.1}, "with_spin_orbit": {"sizes_of_spin_moments_μB": {"Pu": 4.45, "Co": 1.22}, "net_spin_moment_μB_per_formula_unit": 3.87}, "without_it_on_the_same_k_points": {"sizes_of_spin_moments_μB": {"Pu": 4.67, "Co": 1.29}, "net_spin_moment_μB_per_formula_unit": 4.0}, "list_of_orders": [{"order": "parallel spins on Pu with Co opposed", "energy_meV_per_magnetic_atom": 0}, {"order": "spins opposed in half of the Pu–Pu pairs at 4.52 Å and 2/3 at 6.39 Å", "energy_meV_per_magnetic_atom": 74}, {"order": "spins opposed in half of the Pu–Pu pairs at 4.52 Å and all at 6.39 Å", "energy_meV_per_magnetic_atom": 86}, {"order": "spins opposed in half of the Pu–Pu pairs at 4.52 Å and none at 6.39 Å", "energy_meV_per_magnetic_atom": 90}]}, "ground_state": {"method": "r²SCAN", "program": "dft", "energy_above_hull_meV_per_atom": 126}, "notes_on_the_results": {"notes": ["By their coarse meshes of k-points, the list's energies can be several meV off.", "Spins are opposed in all of the Co–Pu pairs at 2.77 Å.", "This is the lowest state found from nine collinear starts. The list's distances and energies, per Pu or Co atom, are from rougher runs with fewer k-points, on the structure relaxed from parallel spins. With the two compared states relaxed and with the full k-points, the best other state of short period whose large spins aren't parallel (spins opposed in half of the pairs at 4.52 Å and all at 6.39 Å) lies 79 meV per Pu or Co atom higher. An order that turns over less often, as with two layers up and two down, or unevenly, as with one spin in four, lies closer to parallel spins, at +74 meV per Pu or Co atom in the rougher runs, but isn't counted as the best other state. The list leaves out further states, from +149 up."]}}